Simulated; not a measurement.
{"material": "amorphous Al₀.₉Mg₀.₁O₁.₂₄N₀.₁₄ on GaN", "family": "amorphous insulators on GaN and silicon carbide", "design": {"channel": "GaN", "host": "Al", "guest": "Mg", "share": 0.1, "nitrogen": 0.1}, "what": "one cell of amorphous Al₀.₉Mg₀.₁O₁.₂₄N₀.₁₄", "formula": "Al47Mg5N7O65", "method": "Quenched from the melt with the learned potential PET-MAD, which also gave the vibrations, and relaxed with its cell in r²SCAN (our DFT code). The gap with vibrations is from one snapshot, so its difference from the gap at rest is noisy. A gap is at Γ. It passes over one filled level for every 20 anions, and up to as many empty ones that are spread over fewer than ten atoms. The optical permittivity is from r²SCAN in VASP.", "check_against_measurements": {"summary": "Barriers for holes were compared with 18 photoemission values from three groups, mostly of simple oxides on GaN. A change of insulator within one group's values was 0.63 eV off, against 1.03 eV for predicting no change, but among the metal oxides alone it was hardly better than predicting no change. Barriers for electrons failed the same check (1.6 eV off, no better than no change), and oxynitrides, the interface's own dipole and the other properties are unchecked.", "properties": {"barrier for holes": {"bar": "missed, with an error in a change of 0.63 eV, where 0.5 was allowed and predicting no change gives 1.03", "least_change_taken_as_resolved": "0.65 eV"}}, "failed": {"barrier for electrons": "an error in a change of 1.63 eV, against a bar of 0.50 and 1.60 for predicting no change"}}, "known_limit": "Against 12 measured cases on GaN and SiC, ten of this method's conduction edges were within about 0.8 eV, as often high as low. MgO's was about 3 eV too low, and that of an oxide of Al and Ti 1.5 eV too high. So a change in the barrier for electrons between insulators was no better than predicting none.", "caveats": ["By our own rule, a cell is partly crystallised if its cations' strongest Bragg peak is over half a perfect crystal's. Glassy ones have 0.15 to 0.4 of it, and some lie between.", "The hybrid's gaps of these glasses can miss those of real films by about 2 eV either way. Silica's is 9.9 eV against a measured 8.9 (Afanas'ev and Stesmans, 2000), and MgO's barriers on GaN are 2.3 eV for holes and 0.1 for electrons, against a measured 1.2 and 2.8 (Supardan and colleagues, 2019)."], "quench_ps": 14.1, "partly_crystallised": false, "gap_ev": {"r2scan": 3.74, "hse06": 4.711, "dielectric_dependent_pbe0": 6.452, "dielectric_dependent_pbe0_with_vibrations": 6.339}, "cations": {"Al": {"anions_around": 4.426, "median_bond_angstrom": 1.813}, "Mg": {"anions_around": 5.0, "median_bond_angstrom": 2.068}}, "largest_force_left_ev_angstrom": 0.048, "structure_from_learned_potential": {"lattice_angstrom": [[11.207, 0.0, 0.0], [0.0, 11.207, 0.0], [0.0, 0.0, 11.207]], "sites_fractional": [["Al", 0.1714, 0.6853, 0.1494], ["O", 0.8922, 0.057, 0.2554], ["O", 0.4677, 0.6905, 0.9017], ["O", 0.4649, 0.4676, 0.1057], ["Al", 0.1224, 0.4903, 0.8173], ["Al", 0.2996, 0.6787, 0.8897], ["O", 0.2197, 0.2008, 0.6454], ["Al", 0.3732, 0.2188, 0.5905], ["Al", 0.9229, 0.1771, 0.5564], ["Al", 0.1031, 0.3874, 0.0801], ["Al", 0.5829, 0.6715, 0.2609], ["O", 0.0578, 0.8624, 0.8339], ["O", 0.9718, 0.317, 0.6013], ["O", 0.2172, 0.0834, 0.8519], ["Mg", 0.2173, 0.523, 0.4532], ["Al", 0.7464, 0.5132, 0.415], ["Al", 0.6255, 0.4995, 0.1108], ["O", 0.0864, 0.2341, 0.0367], ["Al", 0.563, 0.9371, 0.2544], ["Al", 0.3546, 0.5066, 0.2246], ["N", 0.0481, 0.0864, 0.5002], ["Al", 0.3976, 0.1704, 0.1042], ["O", 0.2317, 0.8202, 0.2208], ["O", 0.3712, 0.2536, 0.9664], ["O", 0.1493, 0.3353, 0.4465], ["O", 0.336, 0.6705, 0.7243], ["O", 0.8402, 0.1202, 0.6798], ["Mg", 0.0293, 0.1022, 0.1418], ["O", 0.7842, 0.2592, 0.1717], ["O", 0.0479, 0.4897, 0.9711], ["Mg", 0.8744, 0.4084, 0.7141], ["O", 0.0117, 0.6716, 0.154], ["O", 0.3141, 0.4791, 0.8607], ["Al", 0.368, 0.143, 0.8508], ["O", 0.5903, 0.0704, 0.3483], ["O", 0.2211, 0.5951, 0.2717], ["O", 0.4872, 0.8758, 0.0889], ["N", 0.2741, 0.718, 0.4874], ["O", 0.8708, 0.8284, 0.2717], ["Al", 0.8457, 0.1979, 0.3074], ["Al", 0.8381, 0.9367, 0.1664], ["O", 0.0531, 0.8087, 0.398], ["O", 0.8237, 0.9078, 0.4984], ["Al", 0.1934, 0.9285, 0.799], ["Al", 0.1923, 0.0597, 0.5719], ["Al", 0.0189, 0.7076, 0.7856], ["Mg", 0.5258, 0.9871, 0.7297], ["Al", 0.3562, 0.5031, 0.7028], ["Al", 0.0124, 0.4058, 0.3652], ["Al", 0.1293, 0.7892, 0.5312], ["O", 0.2712, 0.6542, 0.041], ["O", 0.379, 0.2149, 0.2476], ["O", 0.9949, 0.245, 0.3207], ["O", 0.6171, 0.6593, 0.1037], ["O", 0.8409, 0.4043, 0.3452], ["Al", 0.4839, 0.3989, 0.4745], ["O", 0.5106, 0.5512, 0.6933], ["O", 0.8938, 0.7011, 0.8968], ["Al", 0.5132, 0.7003, 0.7493], ["Al", 0.3073, 0.7236, 0.3307], ["O", 0.9768, 0.0965, 0.8635], ["O", 0.9862, 0.5403, 0.7321], ["O", 0.6502, 0.5222, 0.2738], ["O", 0.7203, 0.4633, 0.7828], ["Al", 0.9422, 0.944, 0.8923], ["Al", 0.641, 0.1267, 0.4841], ["O", 0.4782, 0.8349, 0.6689], ["Al", 0.6663, 0.5387, 0.6573], ["Al", 0.3744, 0.9284, 0.9944], ["N", 0.2158, 0.9092, 0.6359], ["O", 0.1497, 0.0687, 0.2695], ["O", 0.4299, 0.6532, 0.2643], ["O", 0.7902, 0.1805, 0.4558], ["Al", 0.9605, 0.5872, 0.5739], ["O", 0.51, 0.2296, 0.48], ["Al", 0.762, 0.8069, 0.3902], ["O", 0.0136, 0.7316, 0.6257], ["Al", 0.4323, 0.1228, 0.3593], ["Al", 0.0998, 0.1959, 0.8836], ["N", 0.8051, 0.5041, 0.0589], ["Al", 0.1312, 0.3316, 0.6253], ["Al", 0.3595, 0.4148, 0.9978], ["O", 0.6784, 0.6939, 0.7224], ["O", 0.6427, 0.0312, 0.609], ["Al", 0.2656, 0.9733, 0.2269], ["O", 0.404, 0.9724, 0.2987], ["Al", 0.8355, 0.1617, 0.8348], ["Al", 0.9384, 0.5993, 0.0244], ["O", 0.1105, 0.3277, 0.7995], ["Al", 0.1279, 0.182, 0.3843], ["N", 0.0307, 0.5572, 0.4287], ["Al", 0.3385, 0.79, 0.6174], ["O", 0.813, 0.5242, 0.5761], ["O", 0.6881, 0.9647, 0.1438], ["O", 0.6186, 0.4727, 0.5049], ["O", 0.1488, 0.6474, 0.8412], ["Al", 0.8508, 0.41, 0.1841], ["O", 0.8574, 0.3091, 0.8658], ["O", 0.8173, 0.6581, 0.394], ["Al", 0.7873, 0.9723, 0.6357], ["O", 0.2527, 0.4132, 0.1152], ["O", 0.3788, 0.4482, 0.3726], ["O", 0.4644, 0.0229, 0.9009], ["O", 0.3973, 0.3748, 0.6067], ["Al", 0.6752, 0.2177, 0.0608], ["O", 0.1998, 0.4763, 0.6495], ["O", 0.4347, 0.1411, 0.7113], ["O", 0.5496, 0.1298, 0.0875], ["Al", 0.6174, 0.9952, 0.999], ["O", 0.3079, 0.1194, 0.4684], ["O", 0.8369, 0.9027, 0.7705], ["Al", 0.759, 0.4173, 0.9234], ["O", 0.3046, 0.0364, 0.0843], ["Mg", 0.9664, 0.9578, 0.3914], ["O", 0.0084, 0.4249, 0.1982], ["N", 0.6538, 0.8581, 0.9157], ["Al", 0.9692, 0.6899, 0.326], ["O", 0.6379, 0.3601, 0.0091], ["Al", 0.7591, 0.7742, 0.8312], ["Al", 0.5604, 0.7601, 0.0046], ["O", 0.9379, 0.9573, 0.0478], ["O", 0.29, 0.8489, 0.8931], ["N", 0.6149, 0.8078, 0.3351], ["O", 0.7234, 0.1178, 0.9406]]}, "structure_after_r2scan": {"lattice_angstrom": [[11.389, -0.054, -0.075], [-0.054, 11.218, -0.178], [-0.075, -0.178, 11.04]], "sites_fractional": [["Al", 0.1711, 0.6852, 0.1488], ["O", 0.8898, 0.0583, 0.2589], ["O", 0.4659, 0.697, 0.9018], ["O", 0.4635, 0.464, 0.1085], ["Al", 0.1211, 0.4908, 0.8151], ["Al", 0.2997, 0.6795, 0.8903], ["O", 0.2219, 0.2037, 0.644], ["Al", 0.3744, 0.2187, 0.5941], ["Al", 0.925, 0.1746, 0.5558], ["Al", 0.1026, 0.3908, 0.079], ["Al", 0.5795, 0.6689, 0.2633], ["O", 0.0578, 0.8636, 0.8375], ["O", 0.9735, 0.317, 0.5985], ["O", 0.2166, 0.0844, 0.8524], ["Mg", 0.2159, 0.527, 0.4529], ["Al", 0.7457, 0.512, 0.4133], ["Al", 0.6222, 0.4959, 0.1103], ["O", 0.0858, 0.2364, 0.0381], ["Al", 0.5626, 0.9339, 0.2559], ["Al", 0.3537, 0.508, 0.2263], ["N", 0.0507, 0.0867, 0.4988], ["Al", 0.4038, 0.1701, 0.1078], ["O", 0.2302, 0.822, 0.2236], ["O", 0.3728, 0.2514, 0.9704], ["O", 0.1474, 0.3343, 0.4439], ["O", 0.3355, 0.6696, 0.7236], ["O", 0.8451, 0.118, 0.6784], ["Mg", 0.0239, 0.1078, 0.1437], ["O", 0.7851, 0.2587, 0.1654], ["O", 0.0479, 0.4923, 0.9707], ["Mg", 0.8716, 0.4091, 0.7094], ["O", 0.0136, 0.6713, 0.1547], ["O", 0.3176, 0.4796, 0.8617], ["Al", 0.3679, 0.1386, 0.8538], ["O", 0.5896, 0.0687, 0.3518], ["O", 0.2217, 0.5964, 0.2706], ["O", 0.4907, 0.8758, 0.0918], ["N", 0.2695, 0.7174, 0.488], ["O", 0.8693, 0.8289, 0.2682], ["Al", 0.8416, 0.2018, 0.3063], ["Al", 0.835, 0.9381, 0.166], ["O", 0.0504, 0.8084, 0.399], ["O", 0.8248, 0.9066, 0.4986], ["Al", 0.1914, 0.9286, 0.8018], ["Al", 0.1952, 0.0591, 0.5708], ["Al", 0.0205, 0.7073, 0.7883], ["Mg", 0.5237, 0.9913, 0.7237], ["Al", 0.3558, 0.5032, 0.7033], ["Al", 0.0109, 0.4049, 0.3641], ["Al", 0.1275, 0.7881, 0.5324], ["O", 0.2731, 0.6555, 0.0425], ["O", 0.3881, 0.2136, 0.2543], ["O", 0.9911, 0.2447, 0.3159], ["O", 0.6121, 0.6539, 0.1036], ["O", 0.8395, 0.4017, 0.3429], ["Al", 0.4823, 0.3982, 0.4751], ["O", 0.5092, 0.5529, 0.6907], ["O", 0.8948, 0.7008, 0.8961], ["Al", 0.5126, 0.7028, 0.7482], ["Al", 0.3071, 0.7264, 0.3315], ["O", 0.9775, 0.0984, 0.8648], ["O", 0.9864, 0.5388, 0.7305], ["O", 0.647, 0.5202, 0.2744], ["O", 0.7189, 0.4633, 0.7789], ["Al", 0.943, 0.9464, 0.8913], ["Al", 0.6433, 0.1302, 0.4875], ["O", 0.4761, 0.8347, 0.6685], ["Al", 0.6636, 0.5399, 0.6557], ["Al", 0.3803, 0.9249, 0.9939], ["N", 0.2141, 0.9096, 0.6368], ["O", 0.1527, 0.0735, 0.2644], ["O", 0.4285, 0.6542, 0.2682], ["O", 0.7904, 0.1826, 0.4571], ["Al", 0.9597, 0.5866, 0.5732], ["O", 0.5137, 0.2311, 0.4853], ["Al", 0.7639, 0.8042, 0.3861], ["O", 0.0143, 0.7311, 0.6277], ["Al", 0.4358, 0.1189, 0.3645], ["Al", 0.1017, 0.1963, 0.8833], ["N", 0.8056, 0.5057, 0.0582], ["Al", 0.1323, 0.3304, 0.6231], ["Al", 0.3583, 0.4125, 0.998], ["O", 0.676, 0.6948, 0.7207], ["O", 0.6451, 0.0338, 0.6111], ["Al", 0.267, 0.9753, 0.2259], ["O", 0.4049, 0.9698, 0.2986], ["Al", 0.8381, 0.1617, 0.8352], ["Al", 0.9374, 0.5991, 0.0233], ["O", 0.1106, 0.3273, 0.8008], ["Al", 0.1192, 0.1825, 0.3815], ["N", 0.0305, 0.5574, 0.4279], ["Al", 0.3353, 0.7898, 0.6204], ["O", 0.8119, 0.5276, 0.5741], ["O", 0.6874, 0.968, 0.1482], ["O", 0.6191, 0.47, 0.5035], ["O", 0.1497, 0.6477, 0.841], ["Al", 0.8521, 0.4096, 0.1797], ["O", 0.8542, 0.311, 0.8628], ["O", 0.8188, 0.6556, 0.3873], ["Al", 0.7861, 0.972, 0.6362], ["O", 0.2514, 0.415, 0.1139], ["O", 0.3774, 0.4513, 0.3753], ["O", 0.465, 0.0175, 0.8982], ["O", 0.3953, 0.3749, 0.6064], ["Al", 0.6749, 0.219, 0.0542], ["O", 0.1989, 0.4752, 0.6521], ["O", 0.435, 0.1431, 0.7149], ["O", 0.5528, 0.1318, 0.0839], ["Al", 0.6208, 0.9941, 0.0005], ["O", 0.3189, 0.1093, 0.4761], ["O", 0.8359, 0.9029, 0.7714], ["Al", 0.7566, 0.4183, 0.9204], ["O", 0.3121, 0.0353, 0.0842], ["Mg", 0.9631, 0.9544, 0.3909], ["O", 0.0068, 0.4251, 0.197], ["N", 0.6594, 0.8537, 0.9225], ["Al", 0.9691, 0.6874, 0.3251], ["O", 0.6372, 0.3605, 0.0049], ["Al", 0.761, 0.7741, 0.8318], ["Al", 0.564, 0.7592, 0.0073], ["O", 0.9333, 0.9603, 0.0478], ["O", 0.2871, 0.8488, 0.894], ["N", 0.6163, 0.807, 0.3366], ["O", 0.7244, 0.1159, 0.9358]]}, "run_times": ["r²SCAN and HSE06 on the channel's crystal in our DFT code (4 atoms): 11 s on 16 vCPUs (Intel Xeon).", "melt, quench and vibrations of the glass with PET-MAD, 6 runs (124 atoms): 2,934 to 4,886 s each on 4 vCPUs (AMD EPYC).", "r²SCAN relaxation of the glass in our DFT code, 6 runs (124 atoms): 130 to 419 s each on 16 vCPUs (Intel Xeon).", "levels of the glass in our DFT code, once with HSE06 and twice with dielectric-dependent PBE0, 6 runs (124 atoms): 230 to 488 s each on 16 vCPUs (Intel Xeon).", "melt and quench of the insulator on the channel with PET-MAD, 10 runs (312 atoms): 1,017 to 2,799 s each on 16 vCPUs (AMD EPYC, Intel Xeon).", "r²SCAN relaxation of the stack in our DFT code, 10 runs (402 atoms): 338 to 903 s each on 16 vCPUs (Intel Xeon)."]}